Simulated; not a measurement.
{"molecule": "AlFCl2", "what": "The cross section and rate for the ionisation of dichlorofluoroaluminium by electrons, with its polarisability, in the gas", "formula": "AlCl2F", "about": "Each species is calculated as one molecule in vacuum, in its lowest form found. Molecules are chosen to fill series, and some have never been made.", "series": ["The ions of MFCl2, in the gas", "The ions of AlCl2X, in the gas", "The ions of AlFX2, in the gas", "The ions of AlF₃₋ₙClₙ, in the gas", "The ions of AlFClₙ, in the gas"], "method": {"structure": "The lowest form found of the neutral, a singlet, from starts that the learned potential OrbMol-v2 proposed. It was relaxed in ωB97X-D3(BJ), in PySCF.", "cross_section": "The binary-encounter-Bethe (BEB) model of Kim and Rudd (Phys. Rev. A 50, 3954), a formula with no fitted constant, on the binding and kinetic energies of Hartree–Fock orbitals from PySCF 2.15.1. Those are in def2-TZVP. The level with the largest share (95%) of the orbital that ωB97X-D3(BJ)'s ion lacks is moved to ωB97M-V's vertical ionisation energy, as is any that lies above that, and the others keep Hartree–Fock's energies, which are often too deep. The rates depend strongly on those levels, so they're rougher than the peak. It's the total over all the ions that a collision gives, but leaves out excitation followed by autoionisation. Orbitals of like energies are listed together. Atoms beyond Ne have that basis uncontracted, and SBKJC core potentials, after Huo and Kim (Chem. Phys. Lett. 319, 576). Ionisation from those cores is left out.", "on_G₀W₀'s_levels": "The same sum, on ωB97X-D3(BJ)'s orbitals in that basis, with their binding energies from PySCF's G₀W₀ (density-fitted, by analytic continuation), and with no level moved. Each estimates a band of the photoelectron spectrum, without spin–orbit coupling, though beyond about 20 eV a real band often breaks up into satellites. Levels that DFT puts deeper than 40 eV only keep DFT's energies, and are marked so. A level's make-up is Löwdin's, in the free atoms' orbitals.", "dipole_and_polarisability": "ωB97M-V without its VV10 term, in PySCF, with all electrons in x2c-TZVPPall and diffuse functions. The polarisability is the electronic part alone, from the dipole in small static fields."}, "checks_against_measurements": ["On 13 measured peak cross sections of main-group molecules (etchants, CO2 and halides of Si, Ga, Ge and Sn), BEB on Hartree–Fock's levels is off by a mean of 1.54 Å² (20.6%), and it misses the limits that were set beforehand (20% in values, 50% in their differences, and 85% of those with the right sign). Its mean signed error is -9.8%, and its largest is 3.71 Å². Its differences between related molecules are 38% off, and 10 of the 11 that are clearly not zero have the right sign. On those 13, BEB on G₀W₀'s levels is off by 22.7%, and misses the limits too. On 7 more (alcohols, oxides of nitrogen and C2H2), which are too few to judge, the two are off by 12.5% and 20.6%, or 16.1% and 19.5% with a rough value for SiMe4.", "The rates, and the cross sections away from the peak, aren't checked.", "On 240 measured photoelectron bands up to 20 eV, of 50 small closed-shell molecules with no metal (matched in order), G₀W₀ is off by a mean of 0.24 eV (1.6%) and at most 1.0 eV, which passes the limit of 3% that was set beforehand. On 58 measured first bands of closed shells, many with heavy atoms, G₀W₀ is off by a mean of 0.15 eV (1.3%) and at most 0.5 eV, which passes the limit of 3% that was set beforehand. Radicals' aren't checked.", "On 16 measured polarisabilities (of hydrides, halides, three metallocenes and OsO4), ωB97M-V is off by a mean of 0.31 Å³ (3.6%), which passes the limit of 6% that was set beforehand, as do its trends. It had no case like this one, so this counts as unchecked."], "vertical_ionisation_energy_eV": {"ωB97M-V": 12.26, "PBE0-D3(BJ)": 11.89, "r²SCAN-D4": 11.66, "B2GP-PLYP-D3(BJ)": 12.2, "CCSD(T)": 12.43}, "Hartree–Fock_orbitals_[binding_eV,kinetic_eV,electrons]": [[13.0, 24.3, 2, "moved to the ionisation energy"], [13.2, 22.7, 2], [13.7, 22.2, 4], [14.6, 25.6, 2], [16.0, 25.0, 2], [17.7, 78.6, 4], [19.2, 73.4, 2], [30.1, 14.3, 4], [42.6, 103.9, 2], [715.1, 1013.4, 2]], "BEB_cross_section_Å²": {"15 eV": 0.619, "20 eV": 2.68, "30 eV": 5.71, "50 eV": 8.31, "70 eV": 8.92, "100 eV": 8.76, "200 eV": 7.02, "500 eV": 4.16, "1000 eV": 2.53}, "its_peak": {"eV": 77, "Å²": 8.95}, "BEB_rate_coefficient_for_Maxwellian_electrons_m³_per_s": {"kT = 2 eV": {"value": 8.4e-17, "with_the_methods'_highest_and_lowest_ionisation_energies": [8.1e-17, 9.9e-17]}, "kT = 3 eV": {"value": 1e-15, "with_the_methods'_highest_and_lowest_ionisation_energies": [1e-15, 1.1e-15]}, "kT = 5 eV": {"value": 8.9e-15, "with_the_methods'_highest_and_lowest_ionisation_energies": [8.8e-15, 9.4e-15]}, "kT = 10 eV": {"value": 5.5e-14, "with_the_methods'_highest_and_lowest_ionisation_energies": [5.4e-14, 5.7e-14]}}, "on_G₀W₀'s_levels": {"G₀W₀_levels_[binding_eV,kinetic_eV,electrons,make-up]": [[12.5, 25.5, 2, "97% Cl 3p"], [12.8, 23.0, 2, "99% Cl 3p"], [13.1, 23.3, 4, "90% Cl 3p"], [14.0, 32.9, 2, "82% Cl 3p"], [15.3, 35.7, 2, "64% Cl 3p, 23% F 2p"], [15.8, 74.2, 4, "87% F 2p"], [17.4, 62.8, 2, "69% F 2p"], [25.7, 14.4, 4, "84% Cl 3s"], [36.9, 104.6, 2, "89% F 2s"], [673.4, 1012.9, 2, "100% F 1s", "DFT's"]], "BEB_cross_section_Å²": {"15 eV": 0.775, "20 eV": 3.08, "30 eV": 6.35, "50 eV": 9.11, "70 eV": 9.74, "100 eV": 9.53, "200 eV": 7.61, "500 eV": 4.49, "1000 eV": 2.73}, "its_peak": {"eV": 76, "Å²": 9.76}, "BEB_rate_coefficient_for_Maxwellian_electrons_m³_per_s": {"kT = 2 eV": 1e-16, "kT = 3 eV": 1.2e-15, "kT = 5 eV": 1e-14, "kT = 10 eV": 6.1e-14}, "agreement": "Its first level, at 12.48 eV, is 2% above ωB97M-V's vertical ionisation energy without its spin–orbit shift. Its peak is 9% above that on Hartree–Fock's levels, and its rate at kT = 3 eV is 17% above theirs."}, "in_ωB97M-V": {"dipole_moment_D": 0.48, "mean_polarisability_Å³": 7.28}, "atoms_in_ωB97X-D3(BJ)_Å": "Al 0.000 0.000 0.000; F 0.340 0.969 -1.276; Cl 1.445 -0.325 1.436; Cl -1.863 -0.876 0.136", "run_times": ["ωB97X-D3(BJ) relaxations of a neutral species, with its vibrations, and its single points in four functionals and with spin–orbit coupling, and its ions at that structure, its Hartree–Fock orbitals and its dipole in small fields, in PySCF (4 atoms): 149 s on 4 vCPUs (Intel Xeon).", "ωB97X-D3(BJ) single points of a neutral and its cation, with the neutral's Hartree–Fock orbitals and G0W0 levels, in PySCF (4 atoms): 45 s on 4 vCPUs (Intel Xeon)."]}